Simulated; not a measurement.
{"formula": "Y2MnGe2", "space_group": "C2/m", "property": "plasma frequency and Fermi velocity", "method": {"name": "r²SCAN", "program": "The DFT code and BoltzTraP2 26.3.1", "known_error": "In our tests on 28 metals, its plasma frequencies missed the measured ones by 13% in the median and were mostly too high, most of all in the magnets Fe and FeSn, at 1.7 and 2.6 times the measured."}, "notes": ["BoltzTraP2 interpolated the bands from 796 irreducible k-points. The sums over the Fermi surface are at 300 K, without spin–orbit coupling. The plasma frequency is Drude's, unscreened. All electrons are taken to have one mean free path λ, which isn't calculated. Correlations that make electrons heavier are left out.", "These are the figures of the magnetic order that is given, and can change much with that order.", "The remaining notes are on the crystal's structure and ground state.", "r²SCAN can give a metal moments that are too large, or that the real one lacks, and can choose the wrong order."], "caution": "Some of these results are doubtful; see the notes after them.", "values": {"plasma_frequency_eV": 1.11, "rms_fermi_velocity_1e5_m_per_s": 2.85, "resistivity_times_mean_free_path_1e-16_ohm_m2": 122, "lowest_plasma_frequency_eV": 0.79, "highest_plasma_frequency_eV": 1.5, "resistivity_times_mean_free_path_along_best_axis_1e-16_ohm_m2": 70.8, "resistivity_times_mean_free_path_along_worst_axis_1e-16_ohm_m2": 209}, "structure": {"cell": {"a": 10.973, "b": 4.257, "c": 10.195, "beta": 117.63}, "sites": [["Y", "4i", 0.0054, 0, 0.1762], ["Y", "4i", 0.1852, 0, 0.6058], ["Mn", "4i", 0.2777, 0, 0.1342], ["Ge", "4i", 0.3577, 0, 0.9309], ["Ge", "4i", 0.4824, 0, 0.6171]], "relaxed_in": "r²SCAN", "starting_structure": "a calculated one from the Open Quantum Materials Database"}, "ground_state": {"method": "r²SCAN", "program": "dft", "energy_above_hull_meV_per_atom": 0, "magnetic_order": "antiferromagnetic"}, "notes_on_the_results": {"notes": ["The plasma frequency is 1.50 eV at 2° from the normal to the ab plane, 0.89 at 2° from a and 0.79 along b, with a root mean square of 1.11. On their own k-mesh, these sums have 0.12 states per eV and atom at the Fermi level.", "The resistivity times λ is 70.8 × 10⁻¹⁶ Ω m² at 2° from the normal to the ab plane, 177 at 2° from a and 209 along b, with a harmonic mean of 122.", "In this method it has few carriers, whose number rests on a slight overlap of the bands, so these figures are only rough."]}, "run_times": {"this_property": ["r²SCAN single point with band energies, 5 runs (10 atoms, 480 k-points, spin-polarised): from 52 s (bands at 128 k-points) to 98 s (bands at 796 k-points) on 16 vCPUs (AMD EPYC), summing to 6.2 min.", "BoltzTraP2, band interpolation and Boltzmann transport, 3 runs (10 atoms): from 3 s (8 bands, 128 irreducible k-points) to 4 s (10 bands, 796 irreducible k-points) on 4 vCPUs (Intel Xeon), summing to 10 s.", "Together these used 1.7 vCPU-hours."]}}